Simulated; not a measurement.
{"property": "capture of carriers at a defect's level", "host": "SiGe, ordered as zinc blende (the real alloy is random)", "formula": "SiGe", "space_group": "F-43m", "defect": "Sb on a site of Si next to a vacancy of Si", "symbol": "Sb_Si–v_Si", "level": "(-1/-2)", "method": "Every value is calculated by DFT, and not measured, in our plane-wave PAW DFT code. Each is under its method's name: the screened hybrid HSE06; DD-r²SCAN, which is r²SCAN with a share of 1/ε∞ = 0.081 of unscreened exact exchange; the middle-range hybrid HISS; or plain r²SCAN, whose gap is too narrow. The cell has 216 sites, on r²SCAN's lattice, with a shifted 2×2×2 k-mesh and smooth cutoffs centred on 360 eV (HSE06 and HISS) and 390 eV (DD-r²SCAN and r²SCAN). The defect's runs and the band edges take large frozen cores for Ge. Each charge's start came from a search of many sites, shapes and spins in r²SCAN and HSE06, on an earlier build. HSE06 relaxed those starts. To find two states that a downhill path joins, one charge's structure is then given the other charge and relaxed. Each method relaxed both states at those spins, and followed each along the line through the minima, with closed shells kept unpolarised. Lower electronic states were searched for at both minima's structures, and not at the other points. The points take a looser SCF tolerance than the default, which moved a test's energy by under 0.2 meV. Where the carrier leaves its orbital on the defect, the difference of the two curves is extended as a straight line. Levels have Kumagai and Oba's correction (Phys. Rev. B 89, 195205), and count from that method's own band edges. Cross-sections follow Alkauskas, Yan and Van de Walle (Phys. Rev. B 90, 075202), on each method's anharmonic curves. All take HSE06's electron–phonon coupling with the bands within 26 meV of the edge, uncorrected for the cell's charge, and a point charge's Sommerfeld factor at HSE06's harmonic mean mass. That analysis is by our own code. There is no spin–orbit coupling, dispersion term, vibrational entropy or narrowing of the gap by vibrations.", "lab_check": {"result": "This kind missed most of the marks that were set before it was compared with measurements. Only its levels passed. The figures are HSE06's, mostly for Si, Ge and GaN, and no gate oxide or silicon nitride was checked.", "levels": "Passed in HSE06 and DD-r²SCAN, and missed in the other two. 55 of 57 were found, and missed by 0.13 eV on average (10% of the gap), and by up to 0.67. DD-r²SCAN's missed by 0.13, HISS's by 0.18 and r²SCAN's by 0.28. Differences within a host missed by 0.14 eV, which is 90% of their mean size, though those over 0.2 eV had the right sign in 93% of pairs. The only three in oxides (Ga₂O₃ and ZnO) were all about 0.4 eV too shallow (34 to 71% of their depth). HSE06's gaps of GaN and AlN are 8% too narrow, and the other hybrids' 5 to 16% too wide. Oxides' gaps may be further off.", "relaxation_energies": "Missed. 20 were too large by 0.17 eV on average (53% of the measured mean), as an offset and not a factor, and the other hybrids' were larger still. In GaN about 0.07 eV of that comes from how the measured ones are defined. Changes within a host were good to 28%, and those over 0.1 eV had the right sign in 96% of pairs. Ten phonon energies were 37% too low, largely as they leave out the ions beyond the cell.", "light": "Missed. All 16 energies were too low, by 0.45 eV on average (17%; DD-r²SCAN's missed by 12% and HISS's by 11%) and by up to 1.3 in ZnO, though changes over 0.2 eV within a host all had the right sign. Ten widths in GaN were within 11% on average, but their order was unreliable.", "cross_sections": "Missed badly. 30 of 44 got a value. The 16 that release under three times their relaxation energy were off by a median factor of 10, and by up to 10⁵. The other 14 were off by a median factor of about 6,000, and by up to 10¹⁰ or more, nearly all too low, as were all 7 at attractive centres.", "barriers": "Missed. The cross-sections' own had a value for only 11, which missed by 0.02 eV on average, or as much as their size. Of the 16 classical barriers on the curves, 8 were under 0.1 eV, and the rest were 0.12 to 2.3 eV. So a high barrier or a small cross-section here doesn't show that the real capture is slow."}, "known_error": "A random sample, of 69 levels of 25 defects, was repeated in HSE06 in a cell about twice as large, at one k-point. In gaps over 2 eV the levels moved by 0.3% of the gap on average, the relaxation energies by 1.5% of their mean and the barriers by 5% of theirs. In narrower gaps those were 1.3%, 7% and 27%, the last mostly in a few cases. Cross-sections typically moved under twofold, but at worst by over 10⁵ (in Ge). By the later, fuller set of those repeats, about one in nine distances between the minima, and one in seven Huang–Rhys factors, moved by 10% or more. Searching 26 crossings in all coordinates changed their barriers by about 20% of their mean, and lowered 5 by over 0.1 eV. In a small cell, VASP's HSE06 repeated 172 sums of the two relaxation energies to 0.3% of their mean in the wider gaps, and to 0.5% in the narrower. In one more it ended in another electronic state, and was 55% higher. A barrier that rests on an extended curve is rough. Searching 61 defects again, with three times the random moves, found a lower state at 7 of their 183 stable charges (4%).", "definitions": "Q is the mass-weighted distance along the straight line from the higher charge's minimum (x = 0) to the lower's (x = 1). A charge's relaxation energy is its energy at the other's structure above its own minimum. Its phonon energy is from the cell's curvature along Q about that minimum, and its Huang–Rhys factor counts the phonons in its relaxation. A barrier on the curves is the least classical energy at which the two states meet, with the carrier at its band's edge. Tunnelling or a crossing off the line can make a real activation energy far lower, and a repulsive centre's field adds to it. Marcus's is (released − λ)²/4λ, for the mean relaxation energy λ, where the two are within twofold. A capture is inverted if it releases more than the final charge's relaxation energy. Light's energies are vertical ones, between the level and that band's edge. They're given where they lie in the gap and both charges keep the carrier on the defect, and don't show that it glows. A width is at half height, for a Gaussian. It takes one vibration along the line for all those in the cell, and so is narrower than they would give wherever soft and stiff ones both take part. A cross-section is for direct capture by many phonons alone, into one final structure, and is the coefficient over √(3kT/m), with the density-of-states mass. It leaves out capture through excited or hydrogen-like states, other vibrations, Auger capture and light, so a real one can be far larger. The carrier is taken to be in its band, though many oxides trap holes by themselves. A host's atom between the sites, with an empty site beside it, has sometimes just swung aside by about 1 Å, with its bonds whole. A small v is a vacancy.", "notes_with_values_in_HSE06_unless_they_name_another_method": ["Some of these results are doubtful; see the notes after them."], "band_gap_eV": {"HSE06": 1.09, "DD-r²SCAN": 1.1, "HISS": 1.35, "r²SCAN": 0.77}, "level_above_valence_band_eV": {"HSE06": 0.43, "DD-r²SCAN": 0.43, "HISS": 0.67, "r²SCAN": 0.26}, "distance_between_the_minima_u½Å": {"HSE06": 13.48, "DD-r²SCAN": 13.99, "HISS": 14.42, "r²SCAN": 13.55}, "longest_move_of_an_atom_Å": {"HSE06": 1.39, "DD-r²SCAN": 1.48, "HISS": 1.58, "r²SCAN": 1.41}, "states": [{"charge": -1, "net_spin_μB": 2, "structure_in_HSE06": "One Sb lies on a 4-fold site of Si, with 4 Ge at 2.62 to 2.76 Å. A 4-fold site of Si is empty, 3.69 Å from the Sb.", "phonon_energy_meV": {"HISS": 14}}, {"charge": -2, "net_spin_μB": 1, "structure_in_HSE06": "One Ge lies 0.43 Å from a 4-fold site of Si, with 3 Ge at 2.50 to 2.51 Å. One Sb lies 0.46 Å from a 4-fold site of Si, with 4 Ge at 2.65 to 3.22 Å and 2 Si at 3.25 Å. A 4-fold site of Ge is empty, 1.97 Å from the Ge and 1.94 Å from the Sb. Those two atoms are 3.22 Å apart.", "relaxation_energy_eV": {"HSE06": 0.53, "DD-r²SCAN": 0.54, "HISS": 0.64, "r²SCAN": 0.45}, "phonon_energy_meV": {"HISS": 15}, "Huang_Rhys_factor": {"HISS": 42.0}}], "electron_capture": {"reaction": "Sb_Si–v_Si(-1) + e⁻ → Sb_Si–v_Si(-2)", "centre": "repulsive", "energy_released_eV": {"HSE06": 0.66, "DD-r²SCAN": 0.67, "HISS": 0.68, "r²SCAN": 0.51}, "barrier_rests_on_an_extended_curve_in": "HISS", "barrier_on_the_curves_eV": {"HISS": 0.02}, "emitted_light_eV": {"HSE06": 0.13, "DD-r²SCAN": 0.12, "r²SCAN": 0.07}}, "hole_capture": {"reaction": "Sb_Si–v_Si(-2) + h⁺ → Sb_Si–v_Si(-1)", "centre": "attractive", "energy_released_eV": {"HSE06": 0.43, "DD-r²SCAN": 0.43, "HISS": 0.67, "r²SCAN": 0.26}, "barrier_rests_on_an_extended_curve_in": "HISS", "barrier_on_the_curves_eV": {"HISS": 0.06}, "absorbed_light_that_frees_the_carrier_eV": {"HSE06": 0.96, "DD-r²SCAN": 0.98, "HISS": 1.3, "r²SCAN": 0.71}}, "agreement_between_methods": {"the_level_lies": {"in the gap's lower half": "HSE06, DD-r²SCAN, HISS and r²SCAN"}}, "atoms_in_HSE06": {"orbital_that_takes_the_carrier": "By Löwdin's projections at x = 0 and one k-point, which can make like atoms differ, it has 21% on Ge4 (mostly p) and 20% on Ge1 (mostly s), and 13% on the half of the atoms that is furthest from the defect.", "bonds_and_near_distances_that_change_most_Å_from_-1_to_-2": ["Ge1–Ge3 3.354 → 2.507", "Ge1–Ge2 3.353 → 2.508", "Ge1–Si2 2.459 → 3.260", "Ge1–Si1 2.459 → 3.260", "Ge1–Sb1 2.760 → 3.221", "Ge2–Ge3 3.33 → 3.77", "Ge1–Ge4 2.932 → 2.495"], "columns": "atom | place at x = 0, in Å from the defect's middle | move to x = 1, in Å | moments at x = 0 and 1, in μB", "nearest_atoms": ["Sb1 | 1.30 -1.30 0.05 | -0.09 0.09 0.19 | 0.07 0.03", "Ge1 | -0.43 0.43 1.30 | -0.63 0.63 -1.07 | 0.16 0.02", "Ge2 | -0.12 2.48 -1.34 | 0.15 0.16 -0.05 | 0.21 0.01", "Ge3 | -2.48 0.12 -1.34 | -0.16 -0.15 -0.05 | 0.21 0.01", "Ge4 | -2.51 2.51 1.34 | -0.15 0.15 -0.04 | 0.24 0.00", "Ge5 | -0.02 -2.91 -1.54 | 0.09 0.02 0.06 | 0.00 0.02", "Ge6 | 2.91 0.02 -1.54 | -0.02 -0.09 0.06 | 0.00 0.02", "Ge7 | 2.91 -2.91 1.41 | 0.00 0.00 -0.04 | 0.04 0.00", "Si1 | -1.31 -1.38 2.71 | 0.32 0.22 -0.09 | 0.04 0.18", "Si2 | 1.38 1.31 2.71 | -0.23 -0.32 -0.09 | 0.04 0.18"]}, "host_crystal": {"primitive_cell_Å": ["2.7734 -2.7734 0.0000", "-2.7734 0.0000 -2.7734", "2.7734 2.7734 0.0000"], "supercell_matrix": [[3, 6, 3], [3, 0, 3], [3, 0, -3]], "nearest_image_Å": 16.6, "means_over_directions_in_HSE06": {"optical_permittivity": 12.37, "static_permittivity": 12.4}, "masses_of_one_band_and_valley_in_HSE06": {"electron": {"density_of_states": 0.33, "harmonic_mean": 0.26}, "hole": {"density_of_states": 0.46, "harmonic_mean": 0.16}}}, "notes_on_the_results": {"notes_with_values_in_HSE06_unless_they_name_another_method": ["The search for starts, in HSE06 or r²SCAN, met a state well under its own lowest Sb_Si–v_Si(-1), at this charge or another, in which the host had rearranged further or another defect had formed. That state wasn't taken as a start.", "Sb_Si–v_Si(-1) has parallel spins that are shared among several atoms, which a hybrid's single determinant may favour too much.", "In the search for starts Sb_Si–v_Si(-1) had another spin within 0.1 eV, so its spin is undecided.", "At the other charge's structure Sb_Si–v_Si(-1) has a lower electronic state than the one whose values are given: by 0.11 eV in HSE06 (net spin 0 μB) and 0.07 eV in r²SCAN (net spin 0 μB).", "The search for starts, in HSE06 or r²SCAN, met a state well under its own lowest Sb_Si–v_Si(-2), at this charge or another, in which the host had rearranged further or another defect had formed. That state wasn't taken as a start.", "In Sb_Si–v_Si(-2) an atom has taken another's site.", "In HSE06, DD-r²SCAN and r²SCAN the two states didn't keep one localised orbital and their own minima along the line, so there are no curves.", "In HISS the carrier changes its orbital on the defect between the minima. The curves keep to one orbital, so barriers beyond that change are less sure.", "In HISS a curve has a hump between the minima, so the straight line is a poor path, and its barriers, phonon energies and cross-sections may be far off."]}, "run_times": ["HSE06 relaxation and search for lower electronic states in our DFT code, 3 runs (215 atoms): 62 to 129 s each on one H100.", "HSE06 in our DFT code: both charges' relaxations, the points of both curves, and the searches for lower electronic states (215 atoms): 703 s on one H100.", "HSE06 relaxation of the perfect supercell, and band edges in the primitive cell, in our DFT code (216 atoms): 20 s on one H200.", "HSE06 electron–phonon couplings with the band edges in our DFT code (215 atoms): 209 s on one H100.", "DD-r²SCAN in our DFT code: both charges' relaxations, the points of both curves, and the searches for lower electronic states (215 atoms): 1,060 s on one H100.", "DD-r²SCAN relaxation of the perfect supercell, and band edges in the primitive cell, in our DFT code (216 atoms): 28 s on one H200.", "HISS in our DFT code: both charges' relaxations, the points of both curves, and the searches for lower electronic states (215 atoms): 767 s on one H100.", "HISS relaxation of the perfect supercell, and band edges in the primitive cell, in our DFT code (216 atoms): 24 s on one H200.", "r²SCAN in our DFT code: both charges' relaxations, the points of both curves, and the searches for lower electronic states (215 atoms): 5,770 s on 32 vCPUs (AMD EPYC 9755).", "r²SCAN relaxation of the perfect supercell, and band edges in the primitive cell, in our DFT code (216 atoms): 45 s on 32 vCPUs (AMD EPYC)."]}